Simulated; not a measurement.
{"formula": "In3AlSb4", "space_group": "P-43m", "property": "point defect", "of": {"defect": "Si on Al's site"}, "method": {"name": "HSE06 supercell at one k-point, with the atoms held where r²SCAN+rVV10 left them after a search in PBEsol, and corrected for its size", "program": "VASP 6.6.1, with our DFT code for the band gap and the permittivities, and pydefect 0.10.1 for the correction", "known_error": "Twenty donors' levels were 0.13 eV from measured ones on average, but the eight deeper than 0.1 eV were 0.3 off and the worst 1.2."}, "notes": ["Charges from +1 to −3 were calculated, in a supercell of 48 atoms whose images lie 11.1 Å apart. There, at one mean-value k-point, away from Γ, VASP relaxed 17 defect structures with PBEsol, and then, with r²SCAN+rVV10, the best at each charge that the defect held. A relaxation stops, often at its first step in the second functional, once it is predicted to gain under 4 meV more in the first or 8 meV in the second, and that gain is counted. One that runs out of steps may have up to 50 meV left. The size correction (after Kumagai and Oba) uses a static permittivity of 15.2.", "A DX centre isn't ruled out, since the search has missed that deep state of charge −1 in other such donors. Only the nearest neighbours are listed, so longer bonds may be left out.", "A shallow level's depth isn't the hybrid's own, since the model takes its mass and permittivity from the study in r²SCAN.", "The remaining notes are on the crystal's structure and ground state.", "Without spin–orbit coupling, a narrow gap in r²SCAN+rVV10 of a compound of Sb, Te, Hg or Tl can be too wide as well as too narrow.", "With spin–orbit coupling a gap in r²SCAN+rVV10 is usually too narrow, so it needn't be nearer the real one than the gap without."], "values": {"host_band_gap_eV": 0.84, "stable_charges": [1, 0], "transition_levels": [{"charges": "+1/0", "above_valence_band_eV": 0.84, "below_conduction_band_eV": 0.0, "kind": "shallow donor"}]}, "structure": {"cell": {"a": 6.427}, "sites": [["In", "3c", 0, 0.5, 0.5], ["Al", "1a", 0, 0, 0], ["Sb", "4e", 0.2415, 0.2415, 0.2415]], "relaxed_in": "r²SCAN+rVV10", "starting_structure": "an ordered model of a disordered alloy, made by putting other elements into a structure from the Materials Project or the Crystallography Open Database and relaxing it with the learned potential PET-OMat"}, "ground_state": {"method": "r²SCAN+rVV10", "program": "our DFT code", "energy_above_hull_meV_per_atom": 6, "magnetic_order": "none"}, "notes_on_the_results": {"notes": ["VASP then ran HSE06 on three of the defect's structures and on the perfect cell, with the atoms held. Those are the states that were stable in r²SCAN or might become so, and the hybrid hasn't tested any other charge. The valence-band top is the perfect cell's highest level, moved by r²SCAN's step from its k-point to the true top, and the gap of 0.8 eV is HSE06's by our DFT code. These values leave out spin–orbit coupling, which narrows the ground state's gap by 0.21 eV.", "As the Fermi level rises through the gap, the defect's charge goes from +1 to 0. (+1/0) is shallow: no deeper state of its electron was found, and a hydrogen-like model with a calculated band mass of 0.066 free-electron masses binds it by under 0.01 eV. No negative state was found to be stable in the gap.", "Counting from the valence-band top, the study from r²SCAN+rVV10's energies, in the same gap, has (+1/0) shallow, under 0.01 eV from the conduction-band bottom by a hydrogen-like model.", "At a charge of +1, it has 4 Sb at 2.63 Å, where Al had 4 Sb at 2.69 Å.", "The remaining notes are on the crystal's structure and ground state.", "Another structure of this formula, one built by analogy with a form of In₃GaSb₄, in space group I-42m, lies 5 meV per atom below the crystal."]}, "run_times": {"this_property": ["Our DFT code, r²SCAN single point, 2 runs (8 atoms): 11 s (32 k-points) and 18 s (128 k-points) on 4 vCPUs (Intel Xeon).", "Our DFT code, r²SCAN single point with band energies, 3 runs (8 atoms, 5×5×5 k-mesh): from 14 s (bands at 4 k-points) to 20 s (bands at 36 k-points) on 4 vCPUs (Intel Xeon), summing to 49 s.", "Our DFT code, HSE06 single point with band energies (8 atoms, 54 k-points, bands at 2 k-points): 29 s on 16 vCPUs (AMD EPYC).", "Our DFT code, r²SCAN DFPT Γ-point phonons, permittivity and Born charges with their ground state (8 atoms, 128 k-points, 128-point k-mesh for the density and further k-points of its own for the field's response): 39 s on 16 vCPUs (AMD EPYC).", "pydefect, finite-size charge corrections, 19 runs: 2 to 3 s each on 4 vCPUs (Intel Xeon), summing to 40 s.", "Its runs, timed or not, include those on the perfect crystal, and the semilocal search for the defect's structures."]}}